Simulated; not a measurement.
{"formula": "C9H9N3O2", "space_group": "P-1", "property": "band gap under pressure", "method": {"name": "r²SCAN+rVV10, from cells of slightly less and more volume with the shape and atoms relaxed, at 0 K", "program": "dft", "known_error": "In our tests of r²SCAN on nine mostly stiff crystals without moments, the gap's dE/d ln V was on average 1.0 eV from the measured one and its dE/dP 7 meV per GPa, though a soft crystal's error per GPa can be many times that."}, "notes": ["Its molecules, chains or layers are only weakly bound to one another, so the modulus, and any slope per GPa, is rough."], "caution": "The crystal's structure or ground state is in some doubt; see the notes after the results.", "values": {"gap_slope_with_pressure_meV_per_GPa": -152, "gap_slope_with_log_volume_eV": 2.1, "least_direct_gap_slope_with_log_volume_eV": 1.87, "hydrostatic_bulk_modulus_GPa": 13.8}, "structure": {"cell": {"a": 6.419, "b": 6.853, "c": 10.578, "alpha": 76.56, "beta": 75.38, "gamma": 66.4}, "sites": [["C", "2i", 0.0055, 0.2686, 0.2724], ["C", "2i", 0.0429, 0.761, 0.3306], ["C", "2i", 0.0523, 0.7349, 0.591], ["C", "2i", 0.1418, 0.6925, 0.8249], ["C", "2i", 0.1582, 0.2276, 0.4497], ["C", "2i", 0.1641, 0.2133, 0.5829], ["C", "2i", 0.2534, 0.7257, 0.3684], ["C", "2i", 0.2577, 0.7143, 0.4988], ["C", "2i", 0.375, 0.2261, 0.1112], ["H", "2i", 0.0619, 0.8026, 0.898], ["H", "2i", 0.3045, 0.71, 0.7726], ["H", "2i", 0.1803, 0.529, 0.8794], ["H", "2i", 0.3213, 0.1779, 0.6181], ["H", "2i", 0.2931, 0.1881, 0.0467], ["H", "2i", 0.4063, 0.7097, 0.2931], ["H", "2i", 0.4145, 0.6907, 0.5311], ["H", "2i", 0.3928, 0.3819, 0.0719], ["H", "2i", 0.4551, 0.8969, 0.8817], ["O", "2i", 0.1338, 0.2077, 0.8425], ["O", "2i", 0.2235, 0.7674, 0.1126], ["N", "2i", 0.044, 0.774, 0.1919], ["N", "2i", 0.2344, 0.2338, 0.2422], ["N", "2i", 0.3342, 0.2079, 0.3456]], "relaxed_in": "r²SCAN+rVV10", "starting_structure": "a measured one from the Crystallography Open Database"}, "ground_state": {"method": "r²SCAN+rVV10", "program": "dft", "energy_above_hull_meV_per_atom": 352, "band_gap_eV": 1.6, "magnetic_order": "none"}, "notes_on_the_results": {"notes": ["With 2% less and more volume (steps of 0.02 in ln V), and the shape and atoms relaxed, the pressure changes by +0.30 and −0.25 GPa, which is a bulk modulus of 13.8 GPa. Each 1% of volume changes a by 0.32%, b by 0.44% and c by 0.17%, and the angles too.", "The r²SCAN+rVV10 gap changes by −43 meV when squeezed and by +41 meV when stretched, so dE/d ln V is 2.10 eV and dE/dP is −152.2 meV per GPa.", "The least direct gap changes by −38 meV when squeezed and by +36 meV when stretched, so its dE/d ln V is 1.87 eV and its dE/dP is −135.3 meV per GPa.", "The remaining notes are on the crystal's structure and ground state.", "Its volume ends 8% smaller than in the measured structure from which it began. The calculation leaves out thermal and zero-point expansion.", "In our tests on crystals of molecules, so narrow a gap in r²SCAN+rVV10 was typically 25 to 40% narrower than HSE06's, which may itself be too narrow."]}, "run_times": {"this_property": ["r²SCAN+rVV10 relaxation in a fixed cell, 11 runs (46 atoms, 108 k-points): from 21 s (1 step) to 3.0 min (10 steps) on 16 vCPUs (Intel Xeon), summing to 17 min.", "r²SCAN+rVV10 single point with band energies, 3 runs (46 atoms, 24 k-points): from 15 s (bands at 80 k-points) to 31 s (bands at 81 k-points) on 16 vCPUs (Intel Xeon), summing to 61 s.", "Together these used 4.7 vCPU-hours."]}}